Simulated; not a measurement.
{"formula": "InN", "space_group": "P6_3mc", "property": "a dopant's or impurity's charge states, levels and formation energy", "of": {"defect": "Mg on In's site"}, "series": ["Guests on In's site in InN (P6_3mc)", "Mg on In's site in different crystals"], "results": {"r²SCAN": {"method": {"name": "r²SCAN supercell at one k-point, searched from several starting structures in PBEsol, corrected for its size, and set against HSE06's band edges, with the energies of the states that are stable or nearly so from a larger supercell of 140 atoms at four k-points", "program": "VASP 6.6.1 for the supercells and the alignment of the band edges, and our DFT code for the host's permittivities, gap in HSE06 and competing phases, with our own scripts for the search, the relaxations and the size correction", "known_error": "As it's run here, 23 levels of single acceptors were 0.20 eV from measured ones on average, or 48% of their mean depth, and mostly too deep. It gave no value for 1 more, which may be the harder ones. For impurities of all sorts it missed our pass mark in Ge, since it lacked over a fifth of the levels and it often mistook the change from one guest to another: 29 levels were 24% of the gap off on average, and mostly too high. The tests of the method as it's run here weren't blind: the calculation, and our rules for which values count, were refined after results on those cases had been seen, though nothing was fitted to them. With earlier builds and no larger supercell, a blind test missed our pass mark on 15 acceptors, whose depths were 0.20 eV from measured ones on average (75% of the mean depth), and mostly too large. Formation energies were checked only for 8 interstitial 3d metals in Si, and were 0.43 eV (16%) from measured ones on average, and mostly too low.", "formation_energies": "They are VASP's, all raised by 0.10 eV, which is our DFT code's difference from it on single points at a charge of −1, each with its own elements. That is because VASP's PAW files here are lighter."}, "values": {"host_band_gap_in_HSE06_eV": 0.68, "stable_charges": [0, -1], "transition_levels": [{"charges": "0/-1", "rests_on": "a hydrogen-like model with r²SCAN's band mass", "above_valence_band_eV": 0.05, "below_conduction_band_eV": 0.63, "kind": "shallow acceptor"}], "formation_energy_with_fermi_level_at_valence_band_top_eV": {"0": 1.9, "-1": 1.95}, "formation_energy_with_fermi_level_in_mid_gap_eV": 1.61, "growth_for_these_energies": {"chemical_potentials_from_elements_at_0_K_eV": {"Mg": -1.4, "In": 0.0}, "in_equilibrium_with": ["elemental In", "solid Mg₃N₂ from the Materials Project"]}}, "bader_charges": {"method": "Bader's partition of r²SCAN's density in our DFT code, on VASP's structures and spins, in units of e. They are usually much smaller than formal charges.", "by_the_cell's_charge": {"−1": {"guest": 1.7, "atom_that_it_replaces": 1.55, "nearest_neighbours": [{"element": "N", "count": 4, "mean_charge": -1.67, "in_the_perfect_crystal": -1.55}]}}}, "second_code": {"method": "Our DFT code repeated the stable states in r²SCAN as single points on VASP's structures and spins, with its own PAW files and its own energies of the elements. It then searched each for a lower electronic state, with the spin free and the atoms held. The structures, the band edges, any change in a larger supercell and any hydrogen-like estimate are taken from the first calculation, so those aren't checked.", "formation_energy_from_the_elements_in_mid_gap": {"VASP_eV": 0.12, "dft_eV": 0.21, "difference_as_percent": 82.8}, "search_by_charge": {"−1": "It found no state more than 0.05 eV lower."}}}, "HSE06": {"method": {"name": "HSE06 supercell at one k-point, with the atoms relaxed from where r²SCAN left them after a search in PBEsol, and corrected for its size, with r²SCAN's changes of energy in a larger supercell of 140 atoms at four k-points", "program": "Our DFT code, after the semilocal runs in VASP 6.6.1, with our own scripts for the search, the relaxations and the size correction", "known_error": "As it's run here, 22 levels of single acceptors were 0.12 eV from measured ones on average, or 29% of their mean depth. It gave no value for 2 more, which may be the harder ones. For impurities of all sorts it missed our pass mark in Ge, since it lacked over a fifth of the levels and it often mistook the change from one guest to another: 30 levels were 24% of the gap off on average, and mostly too high. The tests of the method as it's run here weren't blind: the calculation, and our rules for which values count, were refined after results on those cases had been seen, though nothing was fitted to them."}, "values": {"host_band_gap_eV": 0.68, "stable_charges": [0, -1], "transition_levels": [{"charges": "0/-1", "above_valence_band_eV": 0.14, "below_conduction_band_eV": 0.54, "doubt": "Its hole may be widely spread, which in so small a cell makes it too deep"}]}}, "DD-RSH-CAM": {"method": {"name": "DD-RSH-CAM supercell at one k-point, with the atoms relaxed from where r²SCAN left them after a search in PBEsol, and corrected for its size, with r²SCAN's changes of energy in a larger supercell of 140 atoms at four k-points", "program": "Our DFT code, after the semilocal runs in VASP 6.6.1, with our own scripts for the search, the relaxations and the size correction", "known_error": "As it's run here, 20 levels of single acceptors were 0.53 eV from measured ones on average, or 122% of their mean depth, and mostly too deep. We count that as a miss. It gave no value for 4 more, which may be the harder ones. For impurities of all sorts it missed our pass mark in Ge, since it lacked over a fifth of the levels and it often mistook the change from one guest to another: 30 levels were 23% of the gap off on average, and mostly too high. The tests of the method as it's run here weren't blind: the calculation, and our rules for which values count, were refined after results on those cases had been seen, though nothing was fitted to them."}, "values": {"stable_charges": null, "transition_levels": null}}}, "agreement": "The functionals r²SCAN and HSE06 agree that this defect can turn negative (an acceptor level), and that it is stable at a charge of 0 and −1. A level counts here however deep it is, and needn't dope the crystal. The defect has no settled list of charges in DD-RSH-CAM. The one level that can be compared is (0/−1): r²SCAN and HSE06 put it 7% and 21% of the way up their gaps, and differ by 14% of the gap. In r²SCAN it is taken as shallow, with a hydrogen-like model's depth. Levels that aren't settled in DD-RSH-CAM are left out of this comparison, and may differ more. These results aren't independent: the hybrids start from r²SCAN's structures and spins, or from each other's, and try no other charge, and r²SCAN takes HSE06's band edges.", "formation_energy_from_the_elements_in_mid_gap": {"about": "The guest comes from its element at 0 K, and any atom that it replaces returns to its own, so no compound limits their chemical potentials. The Fermi level is in the middle of HSE06's gap, and each method has its own lowest charge there. The elements have r²SCAN's structures and magnetic orders in each method, but for weak moments and moves worth under 0.05 eV, and any change that r²SCAN found in a larger supercell is added in each. Unless it's noted otherwise, the r²SCAN and rev-vdW-DF2 values are VASP's, shifted by our DFT code's difference from it on single points in r²SCAN. The HSE06 value comes from the same code and supercells as its levels, with no dispersion forces. The rev-vdW-DF2 value comes from single points in VASP on r²SCAN's structures and spins, at each charge within 0.5 eV of the lowest in r²SCAN. HSE06's and rev-vdW-DF2's formation energies haven't been checked against measurements.", "r²SCAN": {"program": "VASP, shifted towards our DFT code", "charge": -1, "energy_eV": 0.21}, "HSE06": {"program": "our DFT code", "charge": -1, "energy_eV": 0.22, "by_charge_with_fermi_level_at_valence_band_top_eV": {"0": 0.42, "−1": 0.56}}, "rev-vdW-DF2": {"program": "VASP, shifted towards our DFT code", "charge": -1, "energy_eV": -0.09}, "agreement": {"on_the_sign": "too near zero to tell", "spread_eV": 0.31, "spread_as_percent_of_the_mean_size": 179}}, "explaining_quantities": {"about": "These are for the first supercell, and the charges that came out stable, except those whose energy is only an estimate. Each functional relaxes from the last one's structure, and stops once it's predicted to gain under 8 meV more (16 in r²SCAN, after its first step), so distances may be a few hundredths of an Å off its own minimum, or still the last one's. One k-point can split bonds that should be equal, by as much as 6% for a soft centre in a narrow gap, and so a splitting of that size doesn't show a real distortion. A guest's move off its site may be false too. Orbitals are Kohn–Sham ones at the supercell's one k-point, which misses the band edges, and count from that functional's own valence-band top with no correction for the cell's charge, so they aren't transition levels. The nearest atoms needn't all be bonded.", "host_band_edges_on_r²SCAN's_structure_with_the_mean_potentials_aligned": {"r²SCAN": {"valence_band_top_eV": 0.0, "conduction_band_bottom_eV": 0.08}, "HSE06": {"valence_band_top_eV": -0.49, "conduction_band_bottom_eV": 0.19}}, "host_static_permittivity_in_HSE06_principal_values": [12.0, 12.0, 13.5], "r²SCAN": {"moments_and_shares": "within VASP's atomic spheres", "nearest_atoms_of_the_replaced_atom_Å": {"N": [2.16, 2.16, 2.16, 2.17]}, "by_charge": {"-1": {"nearest_atoms_Å": {"N": [2.09, 2.09, 2.1, 2.1]}, "guest_off_its_site_Å": 0.01, "largest_move_of_a_host_atom_Å": 0.08, "the_cell's_moment_μB": 0, "highest_filled_orbital": {"eV": -0.04, "percent_on_the_guest": 0}, "lowest_empty_orbital": {"eV": 1.45, "percent_on_the_guest": 0}}}}, "HSE06": {"moments_and_shares": "Hirshfeld's and Voronoi's, in our DFT code", "nearest_atoms_of_the_replaced_atom_Å": {"N": [2.16, 2.16, 2.16, 2.17]}, "by_charge": {"0": {"nearest_atoms_Å": {"N": [2.1, 2.1, 2.11, 2.12]}, "guest_off_its_site_Å": 0.01, "largest_move_of_a_host_atom_Å": 0.06, "the_cell's_moment_μB": 1, "moment_on_the_guest_μB": 0.01, "highest_filled_orbital": {"eV": -0.13, "percent_on_the_guest": 0}, "lowest_empty_orbital": {"eV": 0.18, "percent_on_the_guest": 1}}, "-1": {"nearest_atoms_Å": {"N": [2.11, 2.11, 2.11, 2.11]}, "guest_off_its_site_Å": 0.01, "largest_move_of_a_host_atom_Å": 0.05, "the_cell's_moment_μB": 0, "highest_filled_orbital": {"eV": -0.1, "percent_on_the_guest": 0}, "lowest_empty_orbital": {"eV": 2.06, "percent_on_the_guest": 0}}}}, "DD-RSH-CAM": {"moments_and_shares": "Hirshfeld's and Voronoi's, in our DFT code", "nearest_atoms_of_the_replaced_atom_Å": {"N": [2.16, 2.16, 2.16, 2.17]}, "by_charge": {"0": {"is_settled": false, "nearest_atoms_Å": {"N": [2.1, 2.1, 2.11, 2.11]}, "guest_off_its_site_Å": 0.01, "largest_move_of_a_host_atom_Å": 0.07, "the_cell's_moment_μB": 1, "moment_on_the_guest_μB": 0.0, "highest_filled_orbital": {"eV": -0.14, "percent_on_the_guest": 0}, "lowest_empty_orbital": {"eV": 0.48, "percent_on_the_guest": 1}}, "-1": {"is_settled": false, "nearest_atoms_Å": {"N": [2.1, 2.11, 2.11, 2.11]}, "guest_off_its_site_Å": 0.01, "largest_move_of_a_host_atom_Å": 0.06, "the_cell's_moment_μB": 0, "highest_filled_orbital": {"eV": -0.12, "percent_on_the_guest": 0}, "lowest_empty_orbital": {"eV": 2.23, "percent_on_the_guest": 1}}}}}, "structure": {"host": {"relaxed_in": "r²SCAN", "relaxed_by": "our DFT code", "cell": {"a": 3.547, "c": 5.722}, "sites": [["In", "2b", "1/3", "2/3", 0], ["N", "2b", "1/3", "2/3", 0.3794]], "starting_structure": "a measured one from the Crystallography Open Database"}, "defect_in_r²SCAN": {"supercell_vectors_Å": [[10.642, 0.0, 0.0], [5.321, 9.217, 0.0], [0.0, 0.0, 11.444]], "the_16_nearest_atoms_from_the_guest_by_charge_Å": {"-1": [["N", -1.72, -0.99, -0.66], ["N", 0.01, 1.99, -0.66], ["N", 0.0, 0.0, 2.1], ["N", 1.73, -0.99, -0.66], ["In", 0.0, 2.03, -2.81], ["In", 0.0, 2.01, 2.82], ["In", 1.76, -1.02, -2.81], ["In", 1.75, -1.01, 2.82], ["In", -1.74, -1.01, 2.82], ["In", -1.76, -1.02, -2.81], ["In", -3.51, -0.01, -0.01], ["In", -1.76, -3.04, -0.01], ["In", -1.74, 3.05, -0.01], ["In", 1.77, -3.03, -0.01], ["In", 1.76, 3.05, -0.01], ["In", 3.52, 0.0, -0.01]]}}}, "notes": {"on all the methods": ["Charges from +1 to −1 were calculated, in a supercell of 72 atoms whose images lie 10.6 Å apart. There, at one mean-value k-point, away from Γ, VASP relaxed 19 defect structures with PBEsol, and then, with r²SCAN, the best at each charge that the defect held. A relaxation stops, often at its first step in the second functional, once it is predicted to gain under 4 meV more in the first or 8 meV in the second (16 after its first step), and that gain is counted. One that runs out of steps may have up to 50 meV left. The size correction (after Kumagai and Oba) uses a static permittivity of 12.0 to 13.5 by axis, from our DFT code's perturbation theory with HSE06. That permittivity may not be converged. Of the structures in PBEsol, 4 began from random distortions, at a charge of −1. Where PBEsol left other forms near the best there, the lowest few were relaxed in r²SCAN too. That stage found no clearly lower state that is counted.", "Every value leaves out spin–orbit coupling.", "The host was relaxed with its symmetry kept. On a coarser k-mesh that both codes took, VASP's gap with the supercell's PAW files differs from our DFT code's in HSE06 by −0.010 eV (−1.4%), and in DD-RSH-CAM by +0.002 eV (+0.3%).", "DD-RSH-CAM's share of exact exchange comes from the electronic permittivity in HSE06, since r²SCAN nearly closes the gap, and wasn't made self-consistent. Fitted to the screening in the random-phase approximation on r²SCAN's bands, its inverse range is 1.35 Å⁻¹.", "The search can still miss a lower structure. In 91 settled defects of a random sample, twelve further random starting structures at each charge that they held lowered the least energy at some Fermi level by over 0.1 eV in 11, in r²SCAN's first supercell. The median of those falls was 0.4 eV (17% of the gap), and the largest 1.9 eV. Counting unstable charges too, 27 of 424 states fell by over 0.1 eV. This record's values include no such further random structures.", "To scale any error here, 0.1 eV is 15% of this crystal's gap in HSE06. The tests and other runs of ours that the methods' notes cite mostly used earlier builds of the programs."], "on r²SCAN": ["Aligned by the mean electrostatic potential, HSE06's valence-band top lies 0.49 eV below r²SCAN's, and its conduction-band bottom 0.11 eV above r²SCAN's, whose gap is 0.08 eV with the supercell's settings. Unless it is said below, a deep level stays put while those edges move, so its depth changes by that edge's shift.", "With r²SCAN, VASP also relaxed the states that are stable or nearly so in a larger supercell, of 140 atoms whose images lie 13.6 Å apart, and corrected them likewise. That changed their energies by −0.02 eV at −1. In that cell they and the perfect crystal were last relaxed with four k-points in place of one, which by itself changed their energies by up to 0.01 eV. The results include those changes, while the structures are the first cell's. Any other charge takes the change of the nearest one that was repeated. Counting from the valence-band top, the first cell alone gave (0/−1) shallow, about 0.052 eV from the valence-band top by a hydrogen-like model.", "The level (0/−1) is shallow: no deeper state of its hole was found by a search that began in PBEsol, and a hydrogen-like model with a calculated band mass of 0.59 free-electron masses binds it by roughly 0.052 eV.", "At a charge of −1, it has 4 N at 2.09 Å, where In had 4 N at 2.16 Å.", "By these energies the crystal can't form from N₂ at 1000 K and 1 bar (−1.03 eV for N), so the growth that needs the least of that gas is taken, whether or not it is the best.", "These further numbers aren't settled. A state at a charge of 0 isn't counted, since some of the charge is in a band. If it is counted, then by r²SCAN's own states, at +1, 0 and −1, (0/−1) lies 0.07 eV above the valence-band top. A carrier in a wide orbital is counted from its band edge there, and moves with it from r²SCAN to HSE06. The energy of so spread a hole depends on the cell. At its one k-point, the perfect crystal's highest filled level lies 0.11 eV below the valence-band top.", "With the Fermi level at the valence-band top, the formation energy is 3.16 eV at a charge of +1. By these runs that charge is never stable, and in a larger cell the defect may not keep it.", "The chemical potentials rest on energies at 0 K in r²SCAN, by our DFT code, of the elements, the host and any competing phases, each relaxed within its symmetry and searched for lower magnetic states in small cells. Those phases were picked from lists of known and predicted crystals by earlier calculations and learned potentials' estimates, so one may have been missed. Unmeasured cells that seem to be only the host with a little of the guest weren't counted.", "Only the nearest neighbours are listed, so longer bonds may be left out."], "on HSE06": ["Our DFT code then relaxed the perfect cell and three of the defect's structures in HSE06, on the same lattice. The perfect cell's atoms hardly moved. The valence-band top and the gap of 0.68 eV are HSE06's by our DFT code for the crystal's own cell, whose atoms were relaxed likewise, but on a k-mesh and with its symmetry kept. That hardly changed the gap.", "A carrier is widely spread in the hybrid. In so small a cell such a hole's exchange with itself and the size correction tend to make its level too deep, and it may really be shallow.", "At each structure's end our DFT code searched for a lower electronic state, with the net spin free. The atoms were held in that search, so it can miss a state that is lower only once they have moved. For the states that count it found none more than 0.03 eV lower.", "With r²SCAN, VASP also relaxed the states that are stable or nearly so in a larger supercell, of 140 atoms whose images lie 13.6 Å apart, and corrected them likewise. That changed their energies by −0.02 eV at −1. In that cell they and the perfect crystal were last relaxed with four k-points in place of one, which by itself changed their energies by up to 0.01 eV. HSE06 wasn't run in that cell, and its energies at those charges are given the same changes. Any other charge takes the change of the nearest one that was repeated.", "As the Fermi level rises through the gap, the defect's charge goes from 0 to −1. (0/−1) lies 0.14 eV above the valence-band top and 0.54 eV below the conduction-band bottom. No positive state was found to be stable in the gap.", "Counting from the valence-band top, the study from r²SCAN's energies, in the same gap, has (0/−1) shallow, about 0.052 eV from the valence-band top by a hydrogen-like model.", "At a charge of −1, it has 4 N at 2.11 Å, where In had 4 N at 2.16 Å. At a charge of 0, with one unpaired electron, it has 4 N at 2.11 Å, where In had 4 N at 2.16 Å.", "The defect's own relaxation in HSE06 gained 0.03 eV at +1, 0.06 eV at 0 and 0.02 eV at −1. At a charge of 0 a carrier has a wide orbital, which in so small a cell gains up to 0.12 eV too much by exchange with itself, so it may be bound that much less.", "Only the nearest neighbours are listed, so longer bonds may be left out."], "on DD-RSH-CAM": ["Our DFT code then relaxed the perfect cell and three of the defect's structures in DD-RSH-CAM, on the same lattice. The perfect cell's atoms hardly moved. The valence-band top and the gap of 0.68 eV are DD-RSH-CAM's by our DFT code for the crystal's own cell, whose atoms were relaxed likewise, but on a k-mesh and with its symmetry kept. That hardly changed the gap. DD-RSH-CAM's share of exact exchange falls from 100% at short range to 14% at long range, which is the inverse of the crystal's electronic permittivity, and is half way between at 0.4 Å.", "At each structure's end our DFT code searched for a lower electronic state, with the net spin free. The atoms were held in that search, so it can miss a state that is lower only once they have moved. For the states that count it found none more than 0.03 eV lower.", "With r²SCAN, VASP also relaxed the states that are stable or nearly so in a larger supercell, of 140 atoms whose images lie 13.6 Å apart, and corrected them likewise. That changed their energies by −0.02 eV at −1. In that cell they and the perfect crystal were last relaxed with four k-points in place of one, which by itself changed their energies by up to 0.01 eV. DD-RSH-CAM wasn't run in that cell, and its energies at those charges are given the same changes. Any other charge takes the change of the nearest one that was repeated.", "Its levels in DD-RSH-CAM aren't settled, since at a charge of 0 a carrier has a wide orbital, which in so small a cell gains up to 0.2 eV too much by exchange with itself.", "Counting from the valence-band top, the study from r²SCAN's energies, in HSE06's gap of 0.7 eV, has (0/−1) shallow, about 0.052 eV from the valence-band top by a hydrogen-like model.", "These further numbers aren't settled. By DD-RSH-CAM's own states, at +1, 0 and −1, (0/−1) lies 0.28 eV above the valence-band top. The energy of so spread a hole depends on the cell. At its one k-point, the perfect crystal's highest filled level lies 0.19 eV below the valence-band top, and the hole gains up to 0.24 eV by exchange with itself."]}, "run_times": ["HSE06 single point, with a search for lower states, in our DFT code (72 atoms): 301 s on 8 vCPUs (AMD EPYC).", "HSE06 relaxation, with a search for lower states, in our DFT code, 4 runs (72 atoms): 306 to 9,272 s each on 8 vCPUs (AMD EPYC, Intel Xeon).", "HSE06 band edges of the host in our DFT code (4 atoms): 7 s on 16 vCPUs (AMD EPYC).", "HSE06 relaxation of the host's own cell in our DFT code (4 atoms): 11 s on 8 vCPUs (AMD EPYC).", "DD-RSH-CAM single point, with a search for lower states, in our DFT code (72 atoms): 409 s on 8 vCPUs (AMD EPYC).", "DD-RSH-CAM relaxation, with a search for lower states, in our DFT code, 4 runs (72 atoms): 298 to 5,426 s each on 8 vCPUs (AMD EPYC, Intel Xeon).", "DD-RSH-CAM band edges of the host in our DFT code, 2 runs (4 atoms): 10 to 19 s each on 16 vCPUs (AMD EPYC, Intel Xeon).", "DD-RSH-CAM relaxation of the host's own cell in our DFT code (4 atoms): 12 s on 8 vCPUs (AMD EPYC).", "HSE06 single point of a reference in our DFT code, 2 runs (1 to 2 atoms): 24 s each on 8 vCPUs (AMD EPYC).", "r²SCAN single point, with a search for lower states, in our DFT code, 2 runs (72 atoms): 78 to 220 s each on 8 vCPUs (Intel Xeon).", "r²SCAN single point of a reference in our DFT code, 2 runs (1 to 2 atoms): 3 to 5 s each on 8 vCPUs (AMD EPYC)."]}